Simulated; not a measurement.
{"formula": "CrTiTaO6", "space_group": "P4_2nm", "property": "altermagnetism and spin splitting", "method": {"name": "r²SCAN+U (U = 1 eV on Cr and 1.4 eV on Ti)", "program": "dft", "known_error": "Its classing of a given order agreed with a second analysis for all 137 antiferromagnets in our tests, so it is as sure as the calculated order and structure."}, "notes": ["These values belong to the calculated collinear order, which may well not be the real one, and another order would have others.", "In the calculated order, spins are opposed in half of the Cr–Cr pairs at 4.63 Å and in half at 5.57 Å. The real crystal's pattern can be another.", "The values leave out spin–orbit coupling.", "The remaining notes are on the crystal's structure and ground state.", "In our tests on oxides, the gap in r²SCAN with a U missed measured ones by 0.5 eV on average, and was about as often too wide as too narrow.", "r²SCAN+U can choose the wrong magnetic order, or give one to a crystal that really has none."], "structure": {"cell": {"a": 4.631, "c": 9.005}, "sites": [["Cr", "2a", 0, 0, 0], ["Ti", "2a", 0, 0, 0.3313], ["Ta", "2a", 0, 0, 0.667], ["O", "4c", 0.1951, 0.1951, 0.4992], ["O", "4c", 0.1949, 0.1949, 0.1687], ["O", "4c", 0.1985, 0.1985, 0.8316]], "relaxed_in": "r²SCAN+U (U = 1 eV on Cr and 1.4 eV on Ti)", "starting_structure": "a calculated one from the Materials Project"}, "values": {"is_altermagnet": false, "largest_spin_moment_within_a_sphere_μB": 2.42, "best_other_order_less_best_altermagnet_meV_per_magnetic_atom": -1.2}, "ground_state": {"method": "r²SCAN+U", "program": "dft", "energy_above_hull_meV_per_atom": 0, "magnetic_order": "antiferromagnetic"}, "notes_on_the_results": {"notes": ["It isn't an altermagnet, since a translation takes one spin's atoms to the other's, which makes the two spins' bands the same at every k-point. Of the orders that were searched, the best altermagnet lies 1.2 meV per Cr higher."]}}